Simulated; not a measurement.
{"formula": "Li2CdIrF8", "space_group": "Cmmm", "property": "magnetocrystalline anisotropy and orbital moments", "method": {"name": "r²SCAN with spin–orbit coupling", "program": "dft", "known_error": "Our tests hardly cover such a crystal, and so don't give its error."}, "notes": ["These values belong to the calculated collinear order, which may well not be the real one, and another order would have others.", "With 4d and 5d ions we have set three insulators against measurements, whose sizes are uncertain by a factor of two or three. For SrRu₂O₆ and NaOsO₃ r²SCAN gave the measured easy axis, but a smaller size, by up to about five times, or fifteen with canting left out. For (NH₄)₂ReF₆, with rubidium standing in for its ammonium, it gave about twice the size that a powder's susceptibility suggests, and the other sign.", "The finest k-mesh has 432 points, with a smearing of 0.05 eV.", "The anisotropy is for 0 K, and includes the dipolar energy.", "An element's sites are numbered as they come in the structure.", "The remaining notes are on the crystal's structure and ground state.", "The magnetic orders were compared without spin–orbit coupling, which is strong on Ir, and can change which is lowest.", "r²SCAN can choose the wrong magnetic order, or give one to a crystal that really has none."], "caution": "Some of these results are doubtful; see the notes after them.", "structure": {"cell": {"a": 6.471, "b": 6.703, "c": 6.74}, "sites": [["Li", "4k", 0, 0, 0.2188], ["Cd", "2b", 0.5, 0, 0], ["Ir", "2c", 0.5, 0, 0.5], ["F", "4i", 0, 0.1858, 0], ["F", "4j", 0, 0.2144, 0.5], ["F", "8o", 0.2979, 0, 0.2829]], "relaxed_in": "r²SCAN", "starting_structure": "a calculated one from the Alexandria database"}, "values": {"anisotropy_constant_MJ_per_m3": 14.1, "anisotropy_energy_meV_per_magnetic_atom": 13, "easy_axis": "b", "hard_axis": "a", "direction_is_clear_of_the_known_error": null, "spin_magnetisation_T": 0.08}, "ground_state": {"method": "r²SCAN", "program": "dft", "energy_above_hull_meV_per_atom": 59, "magnetic_order": "ferromagnetic", "kind_of_order_is_decided_in_this_method": false}, "notes_on_the_results": {"notes": ["These values may be far off, even in sign, since it is an insulator whose Ir has 3 of one spin's d orbitals, and 2 of the other's, over 80% full.", "The anisotropy is from self-consistent runs with spin–orbit coupling, since second variation fails for it. In r²SCAN, without the coupling, the spin moments within atomic spheres are Ir 0.50, F2 0.08 μB. Without spin–orbit coupling, and on a rough k-mesh, the gap is about 0.5 eV. With the coupling, the narrowest in the self-consistent runs is 0.45 eV.", "The easiest direction comes out as b. Spins along c cost 12.88 meV per magnetic atom more, and along a, the hardest, 33.26. The barrier between the first two is K = 14.12 MJ/m³.", "No orbital moments are given, since they come from second variation, which fails for this crystal.", "The anisotropy field 2|K|/M would be 445.1 T and the hardness 52.84, but no field, magnetic hardness or energy product is given as a value where μ₀M is under 0.2 T.", "The remaining notes are on the crystal's structure and ground state.", "The magnetic order is undecided, since the lowest states are too close to rank with confidence.", "Without a U, the gap in r²SCAN of a compound with moments on an open d shell can be several times too narrow."]}, "run_times": {"this_property": ["r²SCAN single point with force-theorem magnetic anisotropy, stopped by an error (12 atoms, 108 k-points, spin-polarised): 20 s on 16 vCPUs (Intel Xeon).", "r²SCAN single point (12 atoms, 108 k-points, spin-polarised): 43 s on 4 vCPUs (Intel Xeon).", "pymatgen, Ewald sums of magnetic dipoles: 1 s on 4 vCPUs (AMD EPYC).", "r²SCAN+SOC single point, 6 runs (12 atoms): from 30 s (108 k-points) to 2.1 min (432 k-points) on 16 vCPUs (Intel Xeon), summing to 7.2 min.", "Together these used 2.1 vCPU-hours."]}}